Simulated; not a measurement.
{"fragment": "HF", "formula": "HF", "face": "Ir(100)", "about": "Part of a network of reactions for the thermal atomic layer deposition of Ir on itself. The slab was cut from the crystal at rev-vdW-DF2's lattice (a = 3.859 Å), and is 7.7 Å thick, with its lowest 60% of atoms held. In rev-vdW-DF2 its surface energy is 22% above that of the lowest face that was tried, (111). In rev-vdW-DF2's tests of this slab with Cl, CO and an adatom, a finer k-mesh than the energies' moved an energy of adsorption by up to 0.009 eV (0.5%), a wider cell (where the site was the same) by 0.02 eV (0.9%), and more held layers by 0.06 eV (3.3%), where the percentages are of those energies' mean size. This face is as it was cut. A real clean Ir(100) takes on a denser, nearly hexagonal top layer, which many adsorbates undo, and which wasn't calculated.", "method": "Plane-wave PAW DFT. rev-vdW-DF2 made the structures and vibrations, from starts that learned potentials proposed, and r²SCAN+rVV10, optB88-vdW and RPBE are single points on those structures. optB88-vdW is close kin to rev-vdW-DF2, so their agreement shows little, and RPBE has no dispersion, so it binds large fragments too weakly. A star marks what is adsorbed. Each fragment is alone in its cell on a clean face, where a film that grows is crowded and rough. Energies are electronic, with no zero-point energy unless they say so. The slab is Ir80, with its lowest 48 atoms held, in a cell of 1.19 nm² by 25 Å, with a dipole correction. Its k-mesh is 2×2 shifted for structures and 3×3 shifted for energies, which are extrapolated from a Gaussian smearing of 0.2 eV. Each energy had a search for lower electronic states. rev-vdW-DF2's also tested for a magnet, and the other methods have spin only where it found one. Free molecules and solids were relaxed in rev-vdW-DF2 too, in cells and meshes of their own, and each method has one cutoff for them and the slab. Atoms count as bonded within 1.22 times the sum of their covalent radii plus 0.1 Å, and hollows of different stacking aren't told apart. Wavenumbers are with the slab held still, so by the reduced mass the stretch of a bond to one of its atoms is too low, by up to about half where that atom is much the lighter.", "search": "The learned potential PET-MAD relaxed 32 starts, which were made by docking it at random sites. It then tried 16 changes to the lowest. Another learned potential relaxed 48 more starts. DFT relaxed 5 of the proposed structures.", "known_errors": ["Against 9 binding energies of H, O and small molecules on Ru, Rh and Ir, derived from measurements, the mean absolute error was 0.33 eV (29% of the mean size) in rev-vdW-DF2, 0.49 (43%) in r²SCAN+rVV10, 0.33 (29%) in optB88-vdW and 0.29 (25%) in RPBE. In rev-vdW-DF2, all of them were too strong. RPBE's error is mostly that of NH₃ and two alkanes, which it binds too weakly or not at all. In rev-vdW-DF2, 7 differences between them of over 0.2 eV (0.61 on average) were 25% off, and 100% had the right sign. So rev-vdW-DF2 missed our pass mark (0.2 eV and 25%, with differences under 50% off and 85% right in sign). Trends between faces are barely tested. No measured case had a halogen, a precursor or a large ligand, or was on Mo or a compound.", "A random 75 early fragments were searched again, about three times as hard and from another seed. In rev-vdW-DF2 that found a state over 0.1 eV lower (3% of a mean formation energy) in 6 of them, by at most 0.8 eV. The larger ones among them had had about 50 to 65 starts on PET-MAD, where later ones have 112."], "adsorption_energy_eV": {"reaction": "HF(g) → HF*", "rev-vdW-DF2": -0.18, "r²SCAN+rVV10": -0.25, "optB88-vdW": -0.2, "RPBE": -0.04, "range": "0.21 eV, 125% of their mean size (0.07 eV without RPBE)", "signs": "agree"}, "desorption": {"about": "Whole, by detailed balance with an ideal gas, assuming that every collision sticks with no barrier, on 15 sites a nm². It may react sooner. The adsorbate's atoms vibrate harmonically on a rigid slab, with imaginary modes and those under 50 cm⁻¹ raised to that, which understates the entropy of what is loosely bound.", "°C": [200, 300, 400], "rev-vdW-DF2_zero_point_change_on_adsorbing_eV": 0.0, "free_energy_of_adsorption_at_10_Pa_eV": {"rev-vdW-DF2": [0.64, 0.8, 0.96], "r²SCAN+rVV10": [0.57, 0.74, 0.9], "optB88-vdW": [0.62, 0.78, 0.94]}, "log10_rate_constant_per_s": {"rev-vdW-DF2": [11.1, 11.3, 11.4], "r²SCAN+rVV10": [10.4, 10.7, 10.9], "optB88-vdW": [10.9, 11.1, 11.3], "range": [0.7, 0.6, 0.5]}, "unbound_at_this_structure_or_too_weakly_bound_for_a_rate_in": ["RPBE"]}, "in_rev-vdW-DF2": {"bonded": "no bond to the slab", "bonds_to_the_slab_Å": "none, and the nearest contact is 2.85 Å", "own_bonds_Å": {"F1–H2": 0.95}, "bader_charge_e": -0.07, "bader_charges_e": {"F1": -0.72, "H2": 0.65}, "work_function_eV": {"clean": 5.81, "with_it": 6.3}, "largest_move_of_a_slab_atom_Å": 0.0, "wavenumbers_cm-1": "28 29 64 82 148 3615", "structure_Å": "F1 0.00 0.00 3.09; H2 -0.03 -0.26 2.18"}, "run_times": ["a search for a fragment's poses with the learned potential PET-MAD (82 atoms): 173 s on 16 vCPUs (AMD EPYC).", "relaxations with a learned potential, and not DFT (82 atoms): 7 s on one shared H100.", "rev-vdW-DF2 relaxation of a slab, 6 runs (80 to 82 atoms): 58 to 280 s each on 16 vCPUs (AMD EPYC, Intel Xeon).", "rev-vdW-DF2 single point on a slab, with a search for lower electronic states, 3 runs (80 to 82 atoms): 29 to 680 s each on 16 vCPUs (AMD EPYC, Intel Xeon).", "r²SCAN+rVV10 single point on a slab, with a search for lower electronic states, 2 runs (80 to 82 atoms): 193 to 230 s each on 16 vCPUs (AMD EPYC).", "optB88-vdW single point on a slab, with a search for lower electronic states, 2 runs (80 to 82 atoms): 49 to 138 s each on 16 vCPUs (AMD EPYC, Intel Xeon).", "RPBE single point on a slab, with a search for lower electronic states, 2 runs (80 to 82 atoms): 56 to 66 s each on 16 vCPUs (AMD EPYC, Intel Xeon).", "rev-vdW-DF2 force constants of an adsorbate by finite differences in the DFT code (82 atoms): 265 s on 16 vCPUs (Intel Xeon)."]}